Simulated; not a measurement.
{"formula": "AgAlSeS", "space_group": "Cc", "property": "point defect", "of": {"defect": "Se vacancy"}, "method": {"name": "DD-RSH-CAM supercell at one k-point, with the atoms held where r²SCAN left them after a search in PBEsol, and corrected for its size", "program": "VASP 6.6.1, with our DFT code for the band gap and the permittivities, and pydefect 0.10.1 for the correction", "known_error": "Seven anion vacancies' levels were 0.2 eV from measured ones on average."}, "notes": ["Charges from +2 to −4 were calculated, in a supercell of 48 atoms whose images lie 10.7 Å apart. There, at one mean-value k-point, away from Γ, VASP relaxed 20 defect structures with PBEsol, and then, with r²SCAN, the best at each charge that the defect held. A relaxation stops, often at its first step in the second functional, once it is predicted to gain under 4 meV more in the first or 8 meV in the second, and that gain is counted. One that runs out of steps may have up to 50 meV left. The size correction (after Kumagai and Oba) uses a static permittivity of 7.8 to 8.3 by axis.", "Only the nearest neighbours are listed, so longer bonds may be left out.", "The remaining notes are on the crystal's structure and ground state.", "r²SCAN puts Cu's and Ag's filled d levels too high, so such a compound's gap is typically 0.6 to 1.1 eV too narrow, and can close."], "caution": "Some of these results are doubtful; see the notes after them.", "values": {"host_band_gap_eV": 3.32, "stable_charges": [2, 0, -1, -2], "transition_levels": [{"charges": "+2/0", "above_valence_band_eV": 1.41, "below_conduction_band_eV": 1.92}, {"charges": "0/-1", "above_valence_band_eV": 2.62, "below_conduction_band_eV": 0.7}, {"charges": "-1/-2", "above_valence_band_eV": 3.17, "below_conduction_band_eV": 0.16}]}, "structure": {"cell": {"a": 8.291, "b": 8.303, "c": 6.677, "beta": 127.36}, "sites": [["Ag", "4a", 0, 0.1414, 0], ["Al", "4a", 0.016, 0.3799, 0.5011], ["Se", "4a", 0.1545, 0.1399, 0.747], ["S", "4a", 0.1173, 0.4013, 0.2543]], "relaxed_in": "r²SCAN", "starting_structure": "a calculated one, made by putting other elements into a structure from the Materials Project or the Crystallography Open Database and relaxing it with the learned potential PET-OMat"}, "ground_state": {"method": "r²SCAN", "program": "our DFT code", "energy_above_hull_meV_per_atom": 4, "magnetic_order": "none"}, "notes_on_the_results": {"notes": ["VASP then ran DD-RSH-CAM on five of the defect's structures and on the perfect cell, with the atoms held. Those are the states that were stable in r²SCAN or might become so, and the hybrid hasn't tested any other charge. The valence-band top is the perfect cell's highest level, moved by r²SCAN's step from its k-point to the true top, and the gap of 3.3 eV is DD-RSH-CAM's by our DFT code. DD-RSH-CAM's share of exact exchange falls from 100% at short range to 18% at long range, which is the inverse of the crystal's electronic permittivity, and is half way between at 0.4 Å.", "As the Fermi level rises through the gap, the defect's charge goes from +2 to 0, then −1, then −2. (+2/0) lies 1.41 eV above the valence-band top and 1.92 eV below the conduction-band bottom. It takes more than one electron at once (negative U), and there the charge +1 lies 0.84 eV higher. (0/−1) lies 2.62 eV above the valence-band top and 0.70 eV below the conduction-band bottom. (−1/−2) lies 3.17 eV above the valence-band top and 0.16 eV below the conduction-band bottom.", "Counting from the valence-band top, the study from r²SCAN's energies, in HSE06's gap of 2.7 eV, has (+2/0) at 0.84 eV; (0/−1) at 2.20 eV. That puts (+2/0) 1.85 eV and (0/−1) 0.48 eV below HSE06's conduction-band bottom.", "At a charge of +2, one Al atom nearby moves 1.0 Å away from the site, and then has 2 S at 2.21 Å and 1 Se at 2.32 Å, while one other Al atom moves 0.9 Å away from the site. At a charge of 0, one Ag atom nearby moves 1.6 Å towards the site, and then has 2 Ag at 2.66 to 3.24 Å, 1 Se at 2.72 Å, 2 Al at 2.80 to 2.87 Å and 1 S at 3.02 Å, while one other Ag atom moves 1.4 Å towards the site. At a charge of −1, with one unpaired electron and 72% of the atoms' spin on two Al, two Ag, one Se and one S, one Ag atom nearby moves 1.8 Å towards the site, and then has 2 Al at 2.62 to 2.84 Å, 2 Ag at 2.67 to 3.04 Å and 1 Se at 2.77 Å, while one other Ag atom moves 1.5 Å towards the site. At a charge of −2, one Ag atom nearby moves 1.8 Å towards the site, and then has 2 Al at 2.52 to 2.84 Å, 2 Ag at 2.68 to 2.93 Å and 1 Se at 2.83 Å, while one other Ag atom moves 1.6 Å towards the site.", "That near the conduction-band bottom, and at so high a charge, (−1/−2) may not lie in the gap at all, given the error of the correction for the cell's size."]}, "run_times": {"this_property": ["Our DFT code, r²SCAN DFPT permittivity and Born charges with their ground state (8 atoms, 80 k-points, further k-points of its own for the field's response): 33 s on 16 vCPUs (AMD EPYC).", "Our DFT code, RPA@r²SCAN dielectric matrix at one q-point with its ground state (8 atoms, 4 k-points, 762 empty bands, 150 eV screening cutoff): 25 s on 16 vCPUs (AMD EPYC).", "Our DFT code, DD-RSH-CAM single point (8 atoms, 60 k-points): 80 s on 16 vCPUs (AMD EPYC).", "Our DFT code, DD-RSH-CAM's screened stand-in single point with band energies (8 atoms, 60 k-points, bands at 3 k-points): 55 s on 16 vCPUs (AMD EPYC).", "Our DFT code, r²SCAN single point (8 atoms, 60 k-points): 10 s on 4 vCPUs (AMD EPYC).", "Our DFT code, HSE06 single point with band energies (8 atoms, 60 k-points, bands at 3 k-points): 54 s on 16 vCPUs (AMD EPYC).", "Our DFT code, r²SCAN single point with band energies (8 atoms, 5×5×5 k-mesh, bands at 4 k-points): 14 s on 4 vCPUs (AMD EPYC).", "Our DFT code, r²SCAN DFPT Γ-point phonons, permittivity and Born charges with their ground state (8 atoms, 80 k-points, further k-points of its own for the field's response): 42 s on 16 vCPUs (AMD EPYC).", "pydefect, finite-size charge corrections, 31 runs: 2 to 4 s each on 4 vCPUs, summing to 82 s.", "Its runs, timed or not, include those on the perfect crystal, and the semilocal search for the defect's structures."]}}